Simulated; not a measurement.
{"formula": "Hf4TiC5", "space_group": "I4/m", "property": "band gap", "method": {"name": "HSE06, without phonons or spin–orbit coupling", "program": "dft", "known_error": "In our tests HSE06 closed several narrow gaps, of up to 0.3 eV, and an optical one of 0.75 eV. A zero can also be false where the real crystal has a lower symmetry."}, "values": {"band_gap_eV": 0.0}, "structure": {"cell": {"a": 7.248, "c": 4.592}, "sites": [["Hf", "8h", 0.2013, 0.3999, 0], ["Ti", "2a", 0, 0, 0], ["C", "2b", 0, 0, 0.5], ["C", "8h", 0.0987, 0.7049, 0]], "relaxed_in": "r²SCAN", "starting_structure": "a calculated one from the Alexandria database"}, "ground_state": {"method": "r²SCAN", "program": "dft", "energy_above_hull_meV_per_atom": 34, "band_gap_eV": 0.0, "band_gap_with_spin_orbit_eV": 0.0, "magnetic_order": "none"}, "run_times": {"this_property": ["HSE06 single point with band energies (10 atoms, 192 k-points, bands at 7 k-points): 3.1 min on 16 vCPUs (AMD EPYC)."]}}